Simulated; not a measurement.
{"formula": "Ti3O3N2", "space_group": "Cmcm", "property": "point defect", "of": {"defect": "interstitial Ti"}, "method": {"name": "HSE06 supercell at one k-point, with the atoms held where r²SCAN left them after a search in PBEsol, and corrected for its size", "program": "VASP 6.6.1, with our DFT code for the band gap and the permittivities, and pydefect 0.10.1 for the correction", "known_error": "This sort of defect wasn't checked systematically, but donors' levels deeper than 0.1 eV were 0.3 eV from measured ones on average, and anion vacancies' 0.5 eV."}, "notes": ["Charges from +4 to +2 were calculated, in a supercell of 80 atoms whose images lie 9.7 Å apart. There, at one mean-value k-point, away from Γ, VASP relaxed ten defect structures with PBEsol, and then, with r²SCAN, the best at each charge that the defect held. A relaxation stops, often at its first step in the second functional, once it is predicted to gain under 4 meV more in the first or 8 meV in the second, and that gain is counted. One that runs out of steps may have up to 50 meV left. The size correction (after Kumagai and Oba) uses a static permittivity of 22 to 58 by axis.", "Where Ti has a partly filled d or f shell, its levels are less sure, since its structures and spins are r²SCAN's, and a hybrid too can misplace such a shell.", "Each charge's spin was chosen in PBEsol, at a k-point that splits degenerate levels, so a higher one may be the true one. Only its likeliest places were calculated, so a lower one may have been missed. Only the nearest neighbours are listed, so longer bonds may be left out.", "In such a compound of Ti, HSE06's gap may be too wide as well as too narrow, and the levels' depths err with it.", "The remaining notes are on the crystal's structure and ground state.", "The gap in r²SCAN is typically 20 to 30% too narrow, by our tests."], "caution": "Some of these results are doubtful; see the notes after them.", "values": {"host_band_gap_eV": 2.73, "stable_charges": null, "transition_levels": [{"charges": "+4/+3", "above_valence_band_eV": 1.76, "below_conduction_band_eV": 0.97}, {"charges": "+3/+2", "above_valence_band_eV": 2.27, "below_conduction_band_eV": 0.46}, {"charges": "+2/+1", "above_valence_band_eV": null, "below_conduction_band_eV": null}, {"charges": "+1/0", "above_valence_band_eV": null, "below_conduction_band_eV": null}]}, "structure": {"cell": {"a": 3.814, "b": 9.749, "c": 9.833}, "sites": [["Ti", "4c", 0, 0.1992, 0.25], ["Ti", "8f", 0, 0.1433, 0.5528], ["O", "4c", 0, 0.7511, 0.25], ["O", "8f", 0, 0.0449, 0.118], ["N", "8f", 0, 0.3071, 0.0772]], "relaxed_in": "r²SCAN", "starting_structure": "a calculated one from the Materials Project"}, "ground_state": {"method": "r²SCAN", "program": "our DFT code", "energy_above_hull_meV_per_atom": 14, "magnetic_order": "none"}, "notes_on_the_results": {"notes": ["VASP then ran HSE06 on three of the defect's structures and on the perfect cell, with the atoms held. Those are the states that were stable in r²SCAN or might become so, and the hybrid hasn't tested any other charge. The valence-band top is the perfect cell's highest level, moved by r²SCAN's step from its k-point to the true top, and the gap of 2.7 eV is HSE06's by our DFT code.", "As the Fermi level rises through the gap, the defect's charge seems to go from +4 to +3, then +2, then +1, then 0. (+4/+3) lies 1.76 eV above the valence-band top and 0.97 eV below the conduction-band bottom. (+3/+2) lies 2.27 eV above the valence-band top and 0.46 eV below the conduction-band bottom. (+2/+1) isn't settled: at a charge of +1, a further electron may well be held like the one before it, but this method can't show by how much. (+1/0) isn't settled: at a charge of +1, a further electron may well be held like the one before it, but this method can't show by how much. It isn't known whether the defect can turn negative.", "Counting from the valence-band top, the study from r²SCAN's energies, in the same gap, has (+4/+3) at 1.85 eV; (+3/+2) at 2.07 eV; (+2/+1) not settled; (+1/0) not settled. Not all of that study's levels are settled.", "At a charge of +4, it has 2 N at 2.03 Å and 4 O at 2.09 Å. At a charge of +3, with one unpaired electron and 81% of the atoms' spin on one Ti, it has 5 O at 2.11 to 2.41 Å and 2 N at 2.20 Å. At a charge of +2, with two unpaired electrons and 64% of the atoms' spin on one Ti, it has 5 O at 2.16 to 2.62 Å and 2 N at 2.25 Å.", "Another form of this crystal is 4 meV per atom lower, so this one may be unstable to a distortion that this supercell can't hold."]}, "run_times": {"this_property": ["Our DFT code, r²SCAN single point (16 atoms, 48 k-points): 15 s on 4 vCPUs (Intel Xeon).", "Our DFT code, HSE06 single point with band energies (16 atoms, 81 k-points, bands at 3 k-points): 98 s on 16 vCPUs (AMD EPYC).", "Our DFT code, r²SCAN single point with band energies (16 atoms, 108 k-points, bands at 4 k-points): 11 s on 4 vCPUs (AMD EPYC).", "Our DFT code, r²SCAN DFPT Γ-point phonons, permittivity and Born charges with their ground state (16 atoms, 80 k-points, further k-points of its own for the field's response): 36 s on 16 vCPUs (AMD EPYC).", "pydefect, finite-size charge corrections, 16 runs: 2 to 3 s each on 4 vCPUs (AMD EPYC), summing to 40 s.", "Its runs, timed or not, include those on the perfect crystal, and the semilocal search for the defect's structures."]}}